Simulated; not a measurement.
{"formula": "Ag2MgSiTe4", "space_group": "I-42m", "property": "point defect", "of": {"defect": "interstitial H"}, "method": {"name": "r²SCAN+rVV10 supercell at one k-point, searched from several starting structures in PBEsol, corrected for its size, and set against HSE06's band edges", "program": "VASP 6.6.1, with our DFT code for the band edges and the permittivity, and pydefect 0.10.1 for the correction", "known_error": "Hydrogen's levels were 0.07 eV from measured ones on average in eight semiconductors; formation energies were 0.5 eV off for Schottky and Frenkel pairs, nearly all in halides, and a like calculation of neutral oxygen vacancies was 0.8 eV off."}, "notes": ["Charges from +1 to −1 were calculated, in a supercell of 48 atoms whose images lie 11.7 Å apart. There, at one mean-value k-point, away from Γ, VASP relaxed eleven defect structures with PBEsol, and then, with r²SCAN+rVV10, the best at each charge that the defect held. A relaxation stops, often at its first step in the second functional, once it is predicted to gain under 4 meV more in the first or 8 meV in the second, and that gain is counted. One that runs out of steps may have up to 50 meV left. The size correction (after Kumagai and Oba) uses a static permittivity of 9.8 to 9.9 by axis.", "H₂ is taken as no richer than at 1000 K and 1 bar, and all else is at 0 K.", "Only its likeliest places were calculated, so a lower one may have been missed. Only the nearest neighbours are listed, so longer bonds may be left out.", "The remaining notes are on the crystal's structure and ground state.", "r²SCAN+rVV10 puts Cu's and Ag's filled d levels too high, so such a compound's gap is typically 0.6 to 1.1 eV too narrow, and can close.", "With spin–orbit coupling a gap in r²SCAN+rVV10 is usually too narrow, so it needn't be nearer the real one than the gap without."], "structure": {"cell": {"a": 6.27, "c": 12.535}, "sites": [["Ag", "4d", 0, 0.5, 0.25], ["Mg", "2a", 0, 0, 0], ["Si", "2b", 0, 0, 0.5], ["Te", "8i", 0.2297, 0.2297, 0.3799]], "relaxed_in": "r²SCAN+rVV10", "starting_structure": "a calculated one, made by putting other elements into a structure from the Materials Project or the Crystallography Open Database and relaxing it with the learned potential PET-OMat"}, "values": {"host_band_gap_eV": 1.42, "stable_charges": [1, -1], "transition_levels": [{"charges": "+1/-1", "above_valence_band_eV": 0.51, "below_conduction_band_eV": 0.91}], "formation_energy_with_fermi_level_at_valence_band_top_eV": {"+1": 1.17, "-1": 2.19}, "formation_energy_with_fermi_level_in_mid_gap_eV": 1.48, "growth_for_these_energies": {"favours_the_defect": "most", "chemical_potentials_from_elements_at_0_K_eV": {"H": -0.71}, "in_equilibrium_with": ["H₂ gas at 1000 K and 1 bar"]}}, "ground_state": {"method": "r²SCAN+rVV10", "program": "our DFT code", "energy_above_hull_meV_per_atom": 30, "magnetic_order": "none"}, "notes_on_the_results": {"notes": ["Aligned by the mean electrostatic potential, HSE06's valence-band top lies 0.31 eV below r²SCAN+rVV10's, and its conduction-band bottom 0.14 eV above r²SCAN+rVV10's, whose gap is 0.97 eV with the supercell's settings. These values leave out spin–orbit coupling, which narrows the ground state's gap by 0.18 eV. Unless it is said below, a deep level stays put while those edges move, so its depth changes by that edge's shift.", "The level (+1/−1) takes more than one electron at once (negative U), and there the charge 0 lies 0.44 eV higher by a hydrogen-like estimate.", "At a charge of +1, it has 1 Te at 1.74 Å and 1 Ag at 1.99 Å. At a charge of −1, it has 1 Si at 1.49 Å, and one Si atom has moved 1.0 Å towards it."]}, "run_times": {"this_property": ["Our DFT code, r²SCAN single point, 2 runs (8 atoms): 10 s (36 k-points) and 12 s (147 k-points) on 4 vCPUs (AMD EPYC).", "Our DFT code, r²SCAN single point with band energies, 2 runs (8 atoms, 36 k-points): 12 s (bands at 17 k-points) and 16 s (bands at 39 k-points) on 4 vCPUs (AMD EPYC).", "Our DFT code, HSE06 single point with band energies (8 atoms, 75 k-points, bands at 3 k-points): 78 s on 16 vCPUs (AMD EPYC).", "Our DFT code, r²SCAN single point with band energies (8 atoms, 75 k-points, bands at 4 k-points): 12 s on 4 vCPUs (Intel Xeon Platinum 8488C).", "Our DFT code, r²SCAN DFPT Γ-point phonons, permittivity and Born charges with their ground state (8 atoms, 5×5×5 k-mesh, 7×7×7 k-mesh for the density and further k-points of its own for the field's response): 4.6 min on 4 vCPUs (Intel Xeon 6975P-C).", "pydefect, finite-size charge corrections, 11 runs: 2 to 3 s each on 4 vCPUs (AMD EPYC), summing to 23 s.", "Its runs, timed or not, include those on the perfect crystal, and any on an element, but not those behind its hull of competing phases."]}}